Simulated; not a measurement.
{"series": "Exchange of hydroxide, oxide or water for L, with a charge of 0, to give Te(IV) with 1 × L, at a net charge of 0", "what_changes": "the ligand L", "about": "These values are gathered from the members' own records, and the series may have further members that aren't given here. A pair of members is compared in the methods that have both. The methods disagree on it if two put it in opposite orders, each by more than any stated margin, and it's otherwise too close to tell if one is within that margin. Signs are counted likewise. A percentage is null where the mean size is within the margin. Agreement between methods doesn't show that they're right.", "quantities": [{"quantity": "log₁₀ K of exchange, with 12 outer waters", "methods_and_checks": ["Single points in def2-TZVPD and SMD water, with any CCSD(T) in a local approximation (DLPNO) and near its basis limit, on B3LYP-D4's structures and vibrations of the lowest forms that a learned potential proposed, at 25 °C. Any CCSD(T) has ωB97M-V's outer waters. All methods share their arrangements, which scatter by about 6 kJ/mol a solute, so small differences between members may be chance. We found too few measured constants of this sort to check it. As a rough guide, this is the check of our binding constants. Against 553 binding constants that were measured, or follow from measured constants, ωB97M-V's values with 12 outer waters were 2.5 powers of ten off on average (50% of their mean size), with a mean error of +1.8."], "agreement": {"margin": 0.5, "all methods": {"on_each_pair's_order": {"agree": 40, "disagree": 1, "too_close_to_tell": 14}}, "PBE0-D3(BJ) against ωB97M-V": {"on_each_pair's_order": {"agree": 42, "disagree": 1, "too_close_to_tell": 12}, "mean_difference": -0.655, "mean_absolute_difference_as_percent_of_the_mean_size": 43.8}, "r²SCAN-D4 against ωB97M-V": {"on_each_pair's_order": {"agree": 44, "disagree": 0, "too_close_to_tell": 11}, "mean_difference": -0.609, "mean_absolute_difference_as_percent_of_the_mean_size": 44.3}}}, {"quantity": "log₁₀ K of exchange, with no outer waters", "methods_and_checks": ["Single points in def2-TZVPD and SMD water, with any CCSD(T) in a local approximation (DLPNO) and near its basis limit, on B3LYP-D4's structures and vibrations of the lowest forms that a learned potential proposed, at 25 °C. Each species' form was chosen by ωB97M-V, allowing for outer waters, and so needn't be its lowest without them, or in another method. We found too few measured constants of this sort to check it. As a rough guide, this is the check of our binding constants. Against 553 binding constants that were measured, or follow from measured constants, ωB97M-V's values with no outer waters were 9.3 powers of ten off on average (185% of their mean size), with a mean error of +9.3."], "agreement": {"margin": 0.5, "all methods": {"on_each_pair's_order": {"agree": 38, "disagree": 2, "too_close_to_tell": 15}}, "PBE0-D3(BJ) against ωB97M-V": {"on_each_pair's_order": {"agree": 44, "disagree": 0, "too_close_to_tell": 11}, "mean_difference": 0.482, "mean_absolute_difference_as_percent_of_the_mean_size": 14.4}, "r²SCAN-D4 against ωB97M-V": {"on_each_pair's_order": {"agree": 44, "disagree": 0, "too_close_to_tell": 11}, "mean_difference": 0.809, "mean_absolute_difference_as_percent_of_the_mean_size": 22.9}, "LC-ωPBE-D3(BJ) against ωB97M-V": {"on_each_pair's_order": {"agree": 47, "disagree": 0, "too_close_to_tell": 8}, "mean_difference": 0.382, "mean_absolute_difference_as_percent_of_the_mean_size": 11.6}, "CCSD(T) against ωB97M-V": {"on_each_pair's_order": {"agree": 34, "disagree": 1, "too_close_to_tell": 10}, "mean_difference": -1.16, "mean_absolute_difference_as_percent_of_the_mean_size": 33.8}}}, {"quantity": "the product's shortest bond from the centre to that ligand, in Å", "methods_and_checks": ["B3LYP-D4 in C-PCM water, with no outer waters. Each species' form was chosen by ωB97M-V, allowing for outer waters, and so needn't be its lowest without them, or in another method."]}]}